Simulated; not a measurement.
{"formula": "Rh7Pt5", "space_group": "C2/m", "property": "relaxed structure and formation energy", "method": {"name": "r²SCAN", "program": "dft", "known_error": "On alloys and other crystals with few anions or none in our tests, it missed measured formation enthalpies by 0.05 eV per atom and volumes by 1.5% on average. Its competing phases and elements may have used any of our builds. Put on one zero, their energies agreed within 0.13 meV per atom in nine of ten, but about one magnetic run in fifty ended in another state."}, "notes": ["A learned potential took the relaxation's first steps, and DFT finished it. No distortion of lower symmetry was looked for, except any that an order of spins or orbitals brings, so the crystal may be unstable against one.", "The values with spin–orbit coupling rest on a further run, with no atom moved. All the others leave it out.", "The hull is built from a list of measured and predicted phases of these elements, in the same method. Most of those were relaxed by a learned potential and then loosely by DFT, which in a few left the potential's cell as it was.", "In our tests the cohesive energies of 22 transition metals missed by 0.4 eV per atom on average, and a compound carries its elements' errors in proportion.", "The states at the Fermi level are averaged over about 0.1 eV.", "A label such as Rh1 counts that element's sites, in the structure's order.", "The formation energy is relative to fcc Rh and fcc Pt."], "caution": "Some of these results are doubtful; see the notes after them.", "structure": {"cell": {"a": 11.591, "b": 3.853, "c": 8.632, "beta": 116.58}, "sites": [["Rh", "2a", 0, 0, 0], ["Rh", "4i", 0.0832, 0, 0.7465], ["Rh", "4i", 0.1683, 0, 0.5005], ["Rh", "4i", 0.2516, 0, 0.2532], ["Pt", "2d", 0, 0.5, 0.5], ["Pt", "4i", 0.3336, 0, 1.0001], ["Pt", "4i", 0.415, 0, 0.7478]], "relaxed_in": "r²SCAN", "before_relaxation": {"source": "a guess, made by putting other elements into another crystal's structure, and relaxing or resizing it with learned potentials", "space_group": "C2/m", "cell": {"a": 11.608, "b": 3.852, "c": 8.654, "beta": 116.72}, "sites": [["Rh", "2a", 0, 0, 0], ["Rh", "4i", 0.0824, 0, 0.7467], ["Rh", "4i", 0.1674, 0, 0.4996], ["Rh", "4i", 0.2516, 0, 0.2521], ["Pt", "2d", 0, 0.5, 0.5], ["Pt", "4i", 0.3337, 0, 0.9999], ["Pt", "4i", 0.4146, 0, 0.7478]]}}, "values": {"formation_energy_eV_per_atom": -0.024, "energy_above_hull_meV_per_atom": 3, "cohesive_energy_eV_per_atom": 5.56, "band_gap_eV": 0.0, "states_at_fermi_level_per_eV_per_atom": 1.53, "unenhanced_sommerfeld_coefficient_mJ_per_K2_per_mol_of_atoms": 3.61, "density_g_per_cm3": 16.34, "volume_Å3_per_atom": 14.36, "magnetic_order": "none", "formation_energy_with_spin_orbit_eV_per_atom": -0.03, "band_gap_with_spin_orbit_eV": 0.0, "states_at_fermi_level_with_spin_orbit_per_eV_per_atom": 1.48, "dimensions_of_bonding": 3, "is_polar": false, "nearest_neighbours_Å": {"Rh–Pt": 2.7, "Rh–Rh": 2.7}, "neighbours": {"Rh1": "8 Pt (4 at 2.73 and 4 at 2.74 Å) and 4 Rh (2 at 2.75 and 2 at 2.76 Å) [cuboctahedron]", "Rh2": "7 Pt (2 at 2.71, 3 at 2.74 and 2 at 2.75 Å) and 5 Rh at 2.71 to 2.76 Å [cuboctahedron]", "Rh3": "5 Pt (1 at 2.70, 2 at 2.72 and 2 at 2.74 Å) and 7 Rh (2 at 2.70, 4 at 2.71 and 1 at 2.73 Å) [cuboctahedron]", "Rh4": "6 Rh (3 at 2.71, 2 at 2.72 and 1 at 2.75 Å) and 6 Pt (1 at 2.71, 2 at 2.72 and 3 at 2.74 Å) [cuboctahedron]", "Pt1": "10 Rh (6 at 2.71 and 4 at 2.74 Å) and 2 Pt at 2.73 Å [cuboctahedron]", "Pt2": "8 Rh (2 at 2.73, 4 at 2.74 and 2 at 2.75 Å) and 4 Pt (3 at 2.73 and 1 at 2.75 Å) [cuboctahedron]", "Pt3": "9 Rh (1 at 2.70, 4 at 2.72 and 4 at 2.74 Å) and 3 Pt (2 at 2.73 and 1 at 2.75 Å) [cuboctahedron]"}, "lowest_mixture_of_other_formulas": [{"formula": "RhPt", "space_group": "I4_1/amd", "share_of_atoms": 0.667, "formation_energy_eV_per_atom": -0.029, "structure_is_from": "Alexandria"}, {"formula": "Rh3Pt", "space_group": "I4/mmm", "share_of_atoms": 0.333, "formation_energy_eV_per_atom": -0.023, "structure_is_from": "the Materials Project"}], "energy_above_that_mixture_meV_per_atom": 3}, "notes_on_the_results": {"notes": ["Learned potentials relaxed some other structures of this formula and put them higher, and DFT didn't calculate them, so one may still be lower.", "The relaxed crystal is itself among the listed phases, one built by analogy with a form of V₂Rh₅Pt₅.", "No lower state came from starting with parallel or opposed spins."]}, "run_times": {"relaxation_and_ground_state": ["The learned potential PET-MAD, first guess at the structure, which DFT may not use (12 atoms): 11 s on 4 vCPUs (AMD EPYC).", "r²SCAN single point, 2 runs (12 atoms): 13 s (200 k-points, light settings) and 27 s (60 k-points, spin-polarised) on 4 vCPUs (AMD EPYC).", "r²SCAN single point, 22 runs (12 atoms): from 10 s to 21 s (both of those: 200 k-points, spin-polarised, light settings) on 16 vCPUs (AMD EPYC), summing to 5.4 min.", "r²SCAN relaxation (12 atoms, 240 k-points, 4 steps): 14 s on 16 vCPUs (AMD EPYC).", "r²SCAN single point with band energies (12 atoms, 240 k-points, bands at 314 k-points): 15 s on 16 vCPUs (AMD EPYC).", "r²SCAN single point with density of states (12 atoms, 108 k-points, 864-point k-mesh for the density of states): 14 s on 16 vCPUs (AMD EPYC).", "r²SCAN+SOC single point with density of states (12 atoms, 108 k-points, 864-point k-mesh for the density of states): 57 s on 16 vCPUs (AMD EPYC).", "Together these used 1.9 vCPU-hours."]}}